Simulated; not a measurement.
{"formula": "BaSnV2O8", "space_group": "C2/m", "property": "effective masses", "method": {"name": "r²SCAN without spin–orbit coupling or phonons, as the bare bands' conductivity masses, averaged over each edge's carriers at 300 K", "program": "The DFT code and BoltzTraP2 26.3.1"}, "notes": ["A carrier's mass is the harmonic mean over directions.", "The distance to the next band is the least at one k-point, among the states within 0.1 eV of the edge.", "Values are capped at 50 mₑ. A heavier mass is only rough, and the interpolation's noise can make it far too light.", "Coordinates of k are in the reciprocal axes of the conventional cell.", "The remaining notes are on the crystal's structure and ground state.", "In our tests on thirteen oxides of pentavalent V, the gap in r²SCAN was from 13% narrower than the measured one to 30% wider, and more often wider."], "caution": "Some of these results are doubtful; see the notes after them.", "values": {"electron_mass_mₑ": 3.1, "electron_masses_by_direction_mₑ": {"along b": 1.4, "along a": 4.2, "normal to the ab plane": "over 50"}, "electron_density_of_states_mass_mₑ": 7.4, "effective_density_of_conduction_states_at_300_K_per_cm3": 5e+20, "conduction_bottom_at": "near k = (0, 0.61, 0)", "distance_to_the_next_conduction_band_eV": 0.37, "hole_mass_mₑ": 2.7, "hole_masses_by_direction_mₑ": {"along b": 1.3, "at 26° from a": 4.3, "at 26° from the normal to the ab plane": 10}, "hole_density_of_states_mass_mₑ": 3.6, "effective_density_of_valence_states_at_300_K_per_cm3": 1.7e+20, "valence_top_at": "zone-boundary point k = (0, 0, 0.5)", "distance_to_the_next_valence_band_eV": 0.09}, "structure": {"cell": {"a": 8.68, "b": 5.67, "c": 7.754, "beta": 93.83}, "sites": [["Ba", "2a", 0, 0, 0], ["Sn", "2c", 0, 0, 0.5], ["V", "4i", 0.3736, 0, 0.7109], ["O", "4i", 0.2324, 0, 0.55], ["O", "4i", 0.3087, 0, 0.9066], ["O", "8j", 0.0158, 0.2444, 0.3065]], "relaxed_in": "r²SCAN", "starting_structure": "a calculated one, made by putting other elements into a structure from the Materials Project or the Crystallography Open Database and relaxing it with the learned potential PET-OMat"}, "ground_state": {"method": "r²SCAN", "program": "dft", "energy_above_hull_meV_per_atom": 0, "magnetic_order": "none"}, "notes_on_the_results": {"notes": ["Electrons, whose edge lies at a point near k = (0, 0.61, 0): 1.39 mₑ along b, 4.15 along a and 60 normal to the ab plane, with a harmonic mean of 3.07. Their density-of-states mass, with all bands and valleys, is 7.38 mₑ. At the edge's own wavevector, the next band lies 0.54 eV higher. Among the states within 0.1 eV of the edge, that vertical distance falls to about 0.37 eV."], "on_the_method": {"known_error": "We have no test on bands as narrow as its electrons', whose masses depend strongly on the functional, and whose real carriers often hop as small polarons, while in our tests the holes' masses of nine semiconductors were 13% off HSE06's."}}, "run_times": {"this_property": ["r²SCAN single point with band energies, 2 runs (12 atoms, 48 k-points): 8 s (bands at 1 k-point) and 17 s (bands at 82 k-points) on 4 vCPUs (AMD EPYC).", "r²SCAN single point with band energies, 4 runs (12 atoms, 48 k-points): from 11 s (bands at 259 k-points) to 15 s (bands at 320 k-points) on 16 vCPUs (AMD EPYC), summing to 53 s.", "BoltzTraP2, band interpolation and Boltzmann transport (12 atoms, 7 bands, 587 irreducible k-points): 7 s on 4 vCPUs (AMD EPYC).", "Together these used 16 vCPU-minutes."]}}